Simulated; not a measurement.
{"formula": "TlOs(SO4)2", "space_group": "C2/m", "property": "Bader charges", "method": {"name": "r²SCAN, with Bader's analysis of the density", "program": "our DFT code", "known_error": "In our tests on over 100 crystals, our DFT code's and VASP's mean charges of an element differed by 0.01 e in the median, and by about 0.3 e at most, in perchlorates, where our DFT code's match a calculation with all the electrons."}, "notes": ["Sites are numbered by element in the order of the structure's list, and are given only where an element's atoms differ by 0.05 e or more.", "A Bader charge is not an oxidation state: in a salt it's usually smaller, and in an alloy it also counts how the atoms share the space.", "Our own script averages the atoms' charges, and gives any maximum of the density on a bond between two like atoms of a non-metal or metalloid to those atoms.", "The values leave out spin–orbit coupling.", "The remaining notes are on the crystal's structure and ground state.", "The magnetic orders were compared without spin–orbit coupling, which is strong on Os, and can change which is lowest.", "r²SCAN can choose the wrong magnetic order, or give one to a crystal that really has none."], "caution": "The crystal's structure or ground state is in some doubt; see the notes after the results.", "structure": {"cell": {"a": 8.133, "b": 5.194, "c": 8.259, "beta": 95.51}, "sites": [["Tl", "2a", 0, 0, 0], ["Os", "2c", 0, 0, 0.5], ["S", "4i", 0.3796, 0, 0.6914], ["O", "4i", 0.255, 0, 0.5504], ["O", "4i", 0.3187, 0, 0.8503], ["O", "8j", 0.0092, 0.2683, 0.3204]], "relaxed_in": "r²SCAN", "starting_structure": "a calculated one from the Alexandria database"}, "values": {"mean_charges_e": {"Tl": 0.9, "Os": 1.82, "S": 4.04, "O": -1.35}, "charges_of_unlike_sites_e": {"O1": -1.35, "O2": -1.4, "O3": -1.32}, "mean_basin_volumes_Å3": {"Tl": 30.6, "Os": 13.3, "S": 3.7, "O": 14.7}}, "ground_state": {"method": "r²SCAN", "program": "our DFT code", "energy_above_hull_meV_per_atom": 39, "magnetic_order": "antiferromagnetic"}, "notes_on_the_results": {"notes": ["The basins leave out 3% of the cell, where the density is under 0.001 electrons per bohr³.", "The remaining notes are on the crystal's structure and ground state.", "Without a U, the gap in r²SCAN of a compound with moments on an open d shell can be several times too narrow."]}, "run_times": {"this_property": ["Our DFT code, r²SCAN single point with Bader charges (24 atoms, 128 k-points, spin-polarised): 69 s on 16 vCPUs (Intel Xeon)."]}}